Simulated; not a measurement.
{"formula": "Mg3Ti2O7", "space_group": "Cmc2_1", "property": "large polarons", "method": {"name": "r²SCAN, by Fröhlich's model and Feynman's solution of it, from the band masses, the Born charges and the vibrations at Γ", "program": "dft", "known_error": "In our tests on six simple semiconductors and halides, the electrons' coupling lay within 20% of the value that follows from measurements in five (listed by Devreese, arXiv:cond-mat/0004497) and was half of it in CuCl (whose measured phonon we took from memory), and holes, edges of d or f bands and compounds of Pb, Bi or Po weren't tested."}, "notes": ["Masses are in electron masses, at the polar phonons' energy from each band edge, and α is the Fröhlich coupling. The model leaves out short-range forces, which can trap a carrier whatever its α.", "Here k is in the reciprocal vectors of the cell that is given.", "The remaining notes are on the crystal's structure and ground state.", "In a wide-gap oxide of Ti, V, Nb, Ta, Mo or W, the gap in r²SCAN is typically 0 to 15% below the measured edge of absorption, by our tests."], "values": {"electron_frohlich_coupling": 4.16, "electron_polaron_binding_meV": 355, "electron_polaron_mass_m_e": 8.8, "hole_frohlich_coupling": 3.85, "hole_polaron_binding_meV": 338, "hole_polaron_mass_m_e": null, "mean_longitudinal_polar_phonon_meV": 81}, "structure": {"cell": {"a": 17.729, "b": 5.131, "c": 5.316}, "sites": [["Mg", "4a", 0, 0.2411, 0], ["Mg", "8b", 0.1945, 0.2566, 0.1171], ["Ti", "8b", 0.1061, 0.2579, 0.5587], ["O", "4a", 0, 0.1358, 0.6073], ["O", "8b", 0.0798, 0.422, 0.2179], ["O", "8b", 0.1324, 0.0626, 0.8476], ["O", "8b", 0.2062, 0.3721, 0.4913]], "relaxed_in": "r²SCAN", "starting_structure": "a calculated one from the Alexandria database"}, "ground_state": {"method": "r²SCAN", "program": "dft", "energy_above_hull_meV_per_atom": 72, "magnetic_order": "none"}, "notes_on_the_results": {"notes": ["ε∞ is 4.68 and ε₀ is 44.9, and 1/ε∞ − 1/ε₀, as a mean over directions, is 0.191. The longitudinal polar modes that screen most lie between 45 and 99 meV.", "Electrons, at a point near k = (0, 0.13, 0): the conductivity mass is 2.8, and α uses ⟨√m⟩² = 2.6. Summed over the polar modes, α is 4.16, and with a mean phonon of 80 meV the length √(ħ/2mω) is 4.2 Å. The polaron is bound by 355 meV, and its mass is 8.8. With the band's anisotropy, the coupling adds to the polaron's mass, to first order, as α = 4.80 would in a round band. By direction and band, the masses run from about 1.4 to 9.4 or more, so one mass stands for them only roughly. So heavy a carrier, with so short a length, may really be a small polaron, which this model doesn't describe. Another valley at a point near k = (0.01, 0.44, 0.38), 0.12 eV further from the gap, is left out.", "Holes, at Γ: the conductivity mass is 2.1, and α uses ⟨√m⟩² = 2.4. Summed over the polar modes, α is 3.85, and with a mean phonon of 83 meV the length √(ħ/2mω) is 4.4 Å. The polaron is bound by 338 meV, and its mass is 10. With the band's anisotropy, the coupling adds to the polaron's mass, to first order, as α = 6.21 would in a round band. By direction and band, the masses run from about 0.46 to 20 or more, so one mass stands for them only roughly. The polaron's mass counts as no value, since at so strong a coupling it rises steeply with any error in α, and the carrier may trap itself. Many carriers would lie further from the edge than the band was followed, so the conductivity mass and the polaron's mass are rough. Another valley at a point near k = (0.99, 0.42, 0), 0.13 eV further from the gap, is left out.", "Each band within 0.12 eV of an edge is calculated out to 0.4 Å⁻¹ from it, and interpolated smoothly between the calculated directions. The conductivity mass is from the carriers' mean squared speed in those bands, by Boltzmann's weights. Their kT is set to two fifths of the phonons' energy, so that a parabolic band's current would be carried at that energy.", "For the coupling and the range of masses, a band is taken as a parabola in each direction, which understates α and the polaron's mass where it flattens further out. Where it doesn't reach the phonons' energy, the parabola is fitted where it comes nearest to that, and is rough. In the coupling, a split-off band counts by its Boltzmann factor at 300 K, or is left out if it's over 0.04 eV away and flat in some direction. A polaron's mass is the conductivity mass times the factor that Feynman's whole solution gives for the ellipsoid that best fits its band."]}, "run_times": {"this_property": ["r²SCAN DFPT Γ-point phonons, permittivity and Born charges with their ground state (24 atoms, 36 k-points, further k-points of its own for the field's response): 60 s on 16 vCPUs (AMD EPYC).", "r²SCAN DFPT Γ-point phonons with their ground state (24 atoms, 189 k-points): 2.1 min on 16 vCPUs (AMD EPYC).", "r²SCAN single point with band energies, 2 runs (24 atoms, 36 k-points): 13 s (bands at 56 k-points) and 22 s (bands at 99 k-points) on 16 vCPUs (AMD EPYC).", "r²SCAN single point with band energies, 7 runs (24 atoms, 36 k-points): from 12 s (bands at 1 k-point) to 20 s (bands at 18 k-points) on 4 vCPUs (AMD EPYC), summing to 1.9 min.", "r²SCAN single point with band energies (24 atoms, 36 k-points, bands at 169 k-points): 2.0 min on 4 vCPUs (Intel Xeon).", "Together these used 75 vCPU-minutes."]}}